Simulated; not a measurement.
{"material": "amorphous Zr₀.₆Hf₀.₄O₂ on Si", "family": "amorphous insulators on silicon, germanium and other cubic channels", "design": {"channel": "Si", "host": "Zr", "guest": "Hf", "share": 0.4, "nitrogen": 0}, "what": "one cell of amorphous Zr₀.₆Hf₀.₄O₂", "formula": "Hf13Zr20O66", "method": "Quenched from the melt with the learned potential PET-MAD, which also gave the vibrations, and relaxed with its cell in r²SCAN (our DFT code). The gap with vibrations is from one snapshot, so its difference from the gap at rest is noisy. A gap is at Γ. It passes over one filled level for every 20 anions, and up to as many empty ones that are spread over fewer than ten atoms. The optical permittivity is from r²SCAN in VASP.", "check_against_measurements": {"summary": "This method failed its check, against internal photoemission from one group on 12 channels and photoemission from seven groups on silicon. Between channels, a change in the insulator's conduction edge over the channel's valence edge was 0.68 eV off (root mean square), where 0.5 was allowed and predicting no change gives 0.70. A change of insulator was 0.69 eV off for electrons, against 0.64, and 0.87 for holes, against 0.92. Without silica, both were about twice as far off as predicting no change. Against internal photoemission, the conduction edges of insulators other than silica lay 0.5 eV too low on silicon, on average, and 0.5 eV too high on germanium. Barriers for holes were 0.7 eV too high on average, and Al₂O₃'s and HfO₂'s on silicon 0.9 to 2.3 eV too high. Nine of the alloy channels weren't compared, SiGe among them. The channel's gap, which the barrier for electrons subtracts, is unchecked, as are the density, the permittivity and the bonds.", "properties": {}}, "caveats": ["By our own rule, a cell is partly crystallised if its cations' strongest Bragg peak is over half a perfect crystal's. Glassy ones have 0.15 to 0.4 of it, and some lie between.", "The hybrid's gaps of these glasses can miss those of real films by about 2 eV either way. Silica's is 9.9 eV against a measured 8.9 (Afanas'ev and Stesmans, 2000)."], "quench_ps": 14.1, "partly_crystallised": false, "density_g_cm3": 7.058, "optical_permittivity_zz": 4.584, "gap_ev": {"r2scan": 4.411, "hse06": 5.228, "dielectric_dependent_pbe0": 5.691, "dielectric_dependent_pbe0_with_vibrations": 5.568}, "cations": {"Hf": {"anions_around": 6.846, "median_bond_angstrom": 2.13}, "Zr": {"anions_around": 6.8, "median_bond_angstrom": 2.131}}, "largest_force_left_ev_angstrom": 0.046, "structure_from_learned_potential": {"lattice_angstrom": [[10.738, 0.0, 0.0], [0.0, 10.738, 0.0], [0.0, 0.0, 10.738]], "sites_fractional": [["O", 0.2919, 0.2989, 0.2844], ["Hf", 0.7843, 0.5895, 0.9834], ["Zr", 0.3274, 0.6858, 0.9891], ["O", 0.1474, 0.914, 0.6689], ["O", 0.3155, 0.2777, 0.0322], ["O", 0.1335, 0.5757, 0.3176], ["O", 0.4114, 0.5127, 0.9284], ["Hf", 0.4891, 0.9659, 0.415], ["O", 0.175, 0.7934, 0.0515], ["O", 0.3853, 0.6422, 0.6696], ["Zr", 0.1198, 0.1947, 0.3517], ["O", 0.6966, 0.932, 0.0706], ["O", 0.8463, 0.5736, 0.7986], ["O", 0.6739, 0.8743, 0.3034], ["O", 0.9739, 0.5953, 0.0008], ["Zr", 0.9909, 0.4987, 0.4263], ["O", 0.792, 0.4303, 0.075], ["O", 0.8176, 0.3703, 0.2914], ["Zr", 0.8351, 0.7221, 0.6747], ["O", 0.6035, 0.0373, 0.5528], ["O", 0.5161, 0.1335, 0.0215], ["Zr", 0.9128, 0.2903, 0.1331], ["O", 0.9186, 0.3595, 0.7802], ["O", 0.4049, 0.1894, 0.5748], ["Zr", 0.7842, 0.7299, 0.3758], ["O", 0.035, 0.6937, 0.723], ["O", 0.7193, 0.8055, 0.5439], ["O", 0.9902, 0.1091, 0.213], ["Zr", 0.421, 0.3239, 0.435], ["O", 0.1761, 0.3594, 0.7913], ["Hf", 0.2396, 0.0832, 0.6067], ["Zr", 0.2223, 0.741, 0.6982], ["O", 0.3305, 0.9655, 0.4977], ["O", 0.1409, 0.8207, 0.2892], ["O", 0.5687, 0.0159, 0.8084], ["O", 0.3209, 0.0877, 0.7841], ["O", 0.647, 0.6018, 0.3758], ["Zr", 0.3405, 0.4616, 0.7567], ["O", 0.9515, 0.8613, 0.1379], ["O", 0.4871, 0.8122, 0.9833], ["O", 0.4006, 0.6993, 0.1748], ["Zr", 0.7672, 0.2814, 0.4571], ["Hf", 0.5156, 0.6036, 0.5331], ["O", 0.4727, 0.1494, 0.345], ["O", 0.0927, 0.0446, 0.4679], ["Zr", 0.3934, 0.1379, 0.1737], ["Hf", 0.4122, 0.9702, 0.905], ["O", 0.2045, 0.5667, 0.0911], ["Zr", 0.0362, 0.5225, 0.8084], ["Zr", 0.3012, 0.6837, 0.3439], ["O", 0.2237, 0.0737, 0.2434], ["Zr", 0.2069, 0.391, 0.1353], ["O", 0.0704, 0.3014, 0.0187], ["O", 0.3085, 0.8268, 0.8441], ["Zr", 0.8231, 0.9925, 0.2105], ["O", 0.0701, 0.4736, 0.6009], ["O", 0.2016, 0.7293, 0.5082], ["O", 0.923, 0.9034, 0.6198], ["O", 0.6743, 0.6499, 0.1262], ["O", 0.6612, 0.254, 0.8542], ["Zr", 0.7, 0.0786, 0.9417], ["Hf", 0.666, 0.4706, 0.2372], ["O", 0.6506, 0.2918, 0.6165], ["Zr", 0.7877, 0.9985, 0.5198], ["O", 0.531, 0.3847, 0.1469], ["Hf", 0.5615, 0.8097, 0.1538], ["O", 0.0655, 0.0329, 0.9546], ["Zr", 0.0663, 0.8603, 0.476], ["Hf", 0.0135, 0.2846, 0.6334], ["O", 0.8345, 0.4347, 0.5533], ["Hf", 0.1227, 0.9601, 0.1273], ["Hf", 0.9747, 0.9561, 0.7997], ["Hf", 0.738, 0.42, 0.73], ["O", 0.3881, 0.526, 0.3917], ["O", 0.4527, 0.9516, 0.2216], ["O", 0.0847, 0.1367, 0.7333], ["O", 0.8965, 0.8997, 0.3786], ["Hf", 0.0524, 0.6815, 0.1618], ["O", 0.2133, 0.5982, 0.8361], ["O", 0.9762, 0.2957, 0.4447], ["Zr", 0.1825, 0.1822, 0.9015], ["O", 0.434, 0.3027, 0.8031], ["O", 0.9297, 0.6781, 0.4988], ["O", 0.2851, 0.0378, 0.0257], ["O", 0.6504, 0.4885, 0.8911], ["Hf", 0.5381, 0.1721, 0.7003], ["O", 0.8411, 0.0713, 0.8273], ["O", 0.0576, 0.3553, 0.2461], ["O", 0.5988, 0.3625, 0.3866], ["O", 0.4564, 0.765, 0.4326], ["O", 0.191, 0.2515, 0.524], ["O", 0.7895, 0.1554, 0.0941], ["O", 0.8489, 0.8184, 0.8358], ["Zr", 0.5267, 0.3511, 0.9633], ["O", 0.6646, 0.586, 0.6483], ["O", 0.8997, 0.6177, 0.2682], ["O", 0.8573, 0.1604, 0.5894], ["O", 0.4425, 0.4328, 0.5945], ["O", 0.769, 0.1087, 0.3607]]}, "structure_after_r2scan": {"lattice_angstrom": [[10.753, -0.233, 0.261], [-0.233, 10.612, -0.071], [0.261, -0.071, 10.734]], "sites_fractional": [["O", 0.2916, 0.3015, 0.2828], ["Hf", 0.7907, 0.6186, 0.9684], ["Zr", 0.3256, 0.6897, 0.9839], ["O", 0.1423, 0.9164, 0.672], ["O", 0.3217, 0.2846, 0.0305], ["O", 0.1428, 0.5696, 0.3085], ["O", 0.4124, 0.5216, 0.9273], ["Hf", 0.4839, 0.9718, 0.4124], ["O", 0.1764, 0.7964, 0.0546], ["O", 0.3918, 0.6543, 0.664], ["Zr", 0.1174, 0.1945, 0.3509], ["O", 0.6954, 0.9359, 0.0692], ["O", 0.8546, 0.5616, 0.7864], ["O", 0.6778, 0.8708, 0.2985], ["O", 0.9743, 0.603, 0.993], ["Zr", 0.9906, 0.4943, 0.4276], ["O", 0.7995, 0.4389, 0.0723], ["O", 0.8198, 0.3676, 0.2911], ["Zr", 0.8247, 0.7082, 0.6676], ["O", 0.5969, 0.0318, 0.5538], ["O", 0.5137, 0.1313, 0.0207], ["Zr", 0.9108, 0.3046, 0.1266], ["O", 0.9179, 0.3489, 0.7819], ["O", 0.406, 0.1904, 0.5724], ["Zr", 0.7924, 0.7331, 0.3646], ["O", 0.0361, 0.7094, 0.7383], ["O", 0.7102, 0.7913, 0.5397], ["O", 0.9949, 0.101, 0.2134], ["Zr", 0.4191, 0.3282, 0.4341], ["O", 0.1823, 0.3611, 0.7885], ["Hf", 0.2382, 0.0881, 0.6062], ["Zr", 0.2263, 0.7481, 0.6947], ["O", 0.3203, 0.9616, 0.4948], ["O", 0.1287, 0.8201, 0.2926], ["O", 0.5715, 0.0169, 0.8079], ["O", 0.3289, 0.0893, 0.7819], ["O", 0.6522, 0.602, 0.3724], ["Zr", 0.3468, 0.4681, 0.7544], ["O", 0.942, 0.8509, 0.1436], ["O", 0.4834, 0.8201, 0.9858], ["O", 0.3941, 0.6929, 0.1714], ["Zr", 0.7611, 0.2798, 0.4569], ["Hf", 0.5273, 0.6147, 0.5317], ["O", 0.4698, 0.1551, 0.342], ["O", 0.0866, 0.0496, 0.4783], ["Zr", 0.3916, 0.1436, 0.175], ["Hf", 0.4122, 0.9759, 0.9096], ["O", 0.1935, 0.5642, 0.0744], ["Zr", 0.0397, 0.52, 0.8048], ["Zr", 0.3058, 0.6805, 0.3483], ["O", 0.2247, 0.0676, 0.2522], ["Zr", 0.2117, 0.3963, 0.1376], ["O", 0.0779, 0.3012, 0.018], ["O", 0.3104, 0.8312, 0.8426], ["Zr", 0.8225, 0.9946, 0.2089], ["O", 0.0656, 0.4747, 0.6045], ["O", 0.1962, 0.7273, 0.5079], ["O", 0.9093, 0.8957, 0.6315], ["O", 0.6795, 0.6546, 0.1265], ["O", 0.6624, 0.2568, 0.8544], ["Zr", 0.7019, 0.0823, 0.941], ["Hf", 0.6752, 0.4701, 0.2312], ["O", 0.6451, 0.2916, 0.6166], ["Zr", 0.7825, 0.994, 0.5281], ["O", 0.5341, 0.3816, 0.1488], ["Hf", 0.5602, 0.8097, 0.1532], ["O", 0.0665, 0.0207, 0.9516], ["Zr", 0.0639, 0.8597, 0.4791], ["Hf", 0.0119, 0.2749, 0.6351], ["O", 0.8318, 0.4377, 0.5507], ["Hf", 0.1191, 0.9617, 0.1323], ["Hf", 0.9763, 0.9245, 0.8089], ["Hf", 0.7384, 0.4117, 0.7357], ["O", 0.392, 0.5291, 0.3948], ["O", 0.4546, 0.9525, 0.2222], ["O", 0.0882, 0.1376, 0.7364], ["O", 0.8954, 0.9051, 0.3875], ["Hf", 0.0557, 0.6768, 0.1608], ["O", 0.2163, 0.6021, 0.8273], ["O", 0.9747, 0.2926, 0.4479], ["Zr", 0.1821, 0.182, 0.9012], ["O", 0.4402, 0.3118, 0.8007], ["O", 0.9312, 0.6803, 0.4975], ["O", 0.2784, 0.0454, 0.0283], ["O", 0.6547, 0.496, 0.8964], ["Hf", 0.529, 0.1685, 0.7018], ["O", 0.8452, 0.0433, 0.8346], ["O", 0.0567, 0.3531, 0.245], ["O", 0.6018, 0.3629, 0.3863], ["O", 0.4624, 0.7715, 0.425], ["O", 0.1957, 0.2566, 0.5196], ["O", 0.7969, 0.1571, 0.0929], ["O", 0.8284, 0.785, 0.8546], ["Zr", 0.5235, 0.3599, 0.9635], ["O", 0.6638, 0.5822, 0.6564], ["O", 0.9046, 0.6062, 0.2724], ["O", 0.848, 0.1595, 0.5973], ["O", 0.4492, 0.4399, 0.5914], ["O", 0.7663, 0.1048, 0.3662]]}, "run_times": ["r²SCAN and HSE06 on the channel's crystal in our DFT code (8 atoms): 26 s on 16 vCPUs (Intel Xeon).", "melt, quench and vibrations of the glass with PET-MAD, 6 runs (99 atoms): 1,718 to 1,877 s each on 4 vCPUs (AMD EPYC).", "r²SCAN relaxation of the glass in our DFT code, 6 runs (99 atoms): 141 to 843 s each on 16 vCPUs (AMD EPYC, Intel Xeon).", "levels of the glass in our DFT code, once with HSE06 and twice with dielectric-dependent PBE0, 6 runs (99 atoms): 269 to 452 s each on 16 vCPUs (AMD EPYC).", "melt and quench of the insulator on the channel with PET-MAD, 10 runs (209 atoms): 572 to 1,321 s each on 16 vCPUs (AMD EPYC, Intel Xeon).", "r²SCAN relaxation of the stack in our DFT code, 10 runs (209 atoms): 107 to 210 s each on 16 vCPUs (AMD EPYC, Intel Xeon)."]}